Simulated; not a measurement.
{"formula": "Rb3Cd2SbO6", "space_group": "C2/m", "property": "Mössbauer parameters", "of": {"nucleus": "121Sb"}, "method": {"name": "r²SCAN", "program": "dft", "known_error": "In our tests its isomer shifts missed 16 measured ones by 0.5 mm/s on average, and its quadrupole couplings missed 83 measured ones of various elements, three of them Sb's, by 10% in the median."}, "notes": ["The parameters are for atoms at rest. Velocities are for the γ ray of 37.13 keV. The coupling is eQVzz, for the ground level's tabulated quadrupole moment Q of −543 mb (Stone, IAEA, INDC(NDS)-0833, 2021).", "The isomer shift is against InSb, from the density at the nucleus by a straight line that is fitted to the measured shifts of 16 sites. In our tests that line put InSb itself at +0.47 mm/s, and not at zero. How well it ranks similar crystals hasn't been tested.", "Spin–orbit coupling is left out, which can move the gradients at and beside Sb. In our tests it moved some heavy elements' by next to nothing, and Bi's in Bi₂Se₃ by over half.", "The remaining notes are on the crystal's structure and ground state.", "The gap of an oxide of Zn, Cd, In or tetravalent Sn in r²SCAN is often half the real one."], "values": {"sites": {"Sb": {"isomer_shift_mm_per_s": 7.18, "quadrupole_coupling_mm_per_s": -1.1, "Vzz_1e21_V_per_m2": 2.52, "asymmetry": 0.06, "Vzz_axis": "at 55° to its shortest bond (to O)"}}}, "structure": {"cell": {"a": 5.852, "b": 10.155, "c": 6.639, "beta": 106.82}, "sites": [["Rb", "2a", 0, 0, 0], ["Rb", "4g", 0, 0.3251, 0], ["Cd", "4h", 0, 0.166, 0.5], ["Sb", "2d", 0, 0.5, 0.5], ["O", "4i", 0.2711, 0, 0.6804], ["O", "8j", 0.2047, 0.355, 0.6744]], "relaxed_in": "r²SCAN", "starting_structure": "a calculated one from the Alexandria database"}, "ground_state": {"method": "r²SCAN", "program": "dft", "energy_above_hull_meV_per_atom": 6, "magnetic_order": "none"}, "notes_on_the_results": {"notes": ["By Löwdin's projections, Sb's valence shell holds 1.06 s and 1.88 p electrons, of which the p orbital along the axis of Vzz holds 0.63 electrons, and the two across it 0.62 each on average. These counts move charge from anions to cations, so they compare only between sites with like neighbours, and to about 0.03 electron. In our tests an imbalance of under 0.2 electron followed the gradient poorly. In a few test crystals an s electron was worth about −19 mm/s of shift, and a p electron +1."]}, "run_times": {"this_property": ["r²SCAN single point with electric field gradients (12 atoms, 245 k-points): 25 s on 4 vCPUs (Intel Xeon).", "r²SCAN single point (12 atoms, 245 k-points): 39 s on 4 vCPUs (Intel Xeon).", "Together these used 4.3 vCPU-minutes."]}}